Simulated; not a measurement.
{"formula": "CsTlCo2Br8", "space_group": "P-1", "property": "relaxed structure and formation energy", "method": {"name": "r²SCAN+U+rVV10 (U = 2.3 eV on Co)", "program": "our DFT code", "known_error": "On oxides and halides with a U in our tests, it missed measured formation enthalpies by 0.03 eV per atom and volumes by 2% on average. Its competing phases and elements may have used any of our builds. Put on one zero, their energies agreed within 0.13 meV per atom in nine of ten, but about one magnetic run in fifty ended in another state."}, "notes": ["A learned potential took the relaxation's first steps, and DFT finished it. No distortion of lower symmetry was looked for, except any that an order of spins or orbitals brings, so the crystal may be unstable against one.", "The values with spin–orbit coupling rest on a further run, with no atom moved and the spins started along c. All the others leave it out. In our tests on six compounds, our DFT code and VASP differed by 0.01 eV per atom on average in the coupling's effect on the formation energy.", "The hull is built from a list of measured and predicted phases of these elements, in the same method. Most of those were relaxed by a learned potential and then loosely by DFT, which in a few left the potential's cell as it was.", "The energies of the metals with a U, and of O₂, F₂ and Cl₂, each have a shift that is fitted to measured formation enthalpies.", "A label such as Br1 counts that element's sites, in the structure's order.", "The formation energy is relative to bcc Cs, hcp Tl, Co's fitted energy and solid Br₂.", "Our list of phases has no other structure of this formula, so none was compared.", "Its gap is called direct or indirect in the zone of the magnetic cell, which is twice as large as the crystal's primitive cell and folds its bands.", "In our tests on five chlorides and bromides, the gap in r²SCAN with a U was up to 1.5 eV too narrow.", "r²SCAN+U+rVV10 can choose the wrong magnetic order, or give one to a crystal that really has none.", "With a U, an order of the d orbitals can distort a crystal far more than it really does."], "caution": "Some of these results are doubtful; see the notes after them.", "structure": {"cell": {"a": 6.858, "b": 6.975, "c": 10.481, "alpha": 71.64, "beta": 70.93, "gamma": 61.22}, "sites": [["Cs", "1a", 0, 0, 0], ["Tl", "1h", 0.5, 0.5, 0.5], ["Co", "2i", 0.2647, 0.2526, 0.23], ["Br", "2i", 0.0457, 0.437, 0.6919], ["Br", "2i", 0.1849, 0.9411, 0.3134], ["Br", "2i", 0.3324, 0.3376, 0.9921], ["Br", "2i", 0.4235, 0.837, 0.6839]], "relaxed_in": "r²SCAN+U+rVV10 (U = 2.3 eV on Co)", "before_relaxation": {"source": "a calculated one from the Alexandria database", "space_group": "R-3", "cell": {"a": 7.154, "c": 30.979}, "sites": [["Cs", "3a", 0, 0, 0], ["Tl", "3b", 0, 0, 0.5], ["Co", "6c", 0, 0, 0.2544], ["Br", "6c", 0, 0, 0.3293], ["Br", "18f", 0.0058, 0.3826, 0.437]]}}, "values": {"formation_energy_eV_per_atom": -0.745, "energy_above_hull_meV_per_atom": 160, "band_gap_eV": 1.02, "gap_is_direct": false, "least_direct_gap_eV": 1.07, "density_g_per_cm3": 4.46, "volume_Å3_per_atom": 33.97, "magnetic_order": "antiferromagnetic", "kind_of_order_is_decided_in_this_method": true, "net_moment_μB_per_formula_unit": 0.0, "formation_energy_with_spin_orbit_eV_per_atom": -0.729, "band_gap_with_spin_orbit_eV": 1.0, "dimensions_of_bonding": 3, "is_polar": false, "nearest_neighbours_Å": {"Co–Br": 2.32, "Tl–Br": 3.24, "Cs–Br": 3.69}, "neighbours": {"Cs": "12 Br at 3.69 to 4.07 Å [CsBr₁₂ cuboctahedron]", "Tl": "6 Br (4 at 3.24 and 2 at 3.26 Å) [TlBr₆ octahedron, angles 86 to 94°]", "Co": "4 Br (2 at 2.32 and 2 at 2.33 Å) [CoBr₄ tetrahedron, angles 105 to 113°]", "Br1, Br2 and Br4": "1 Co at 2.32 to 2.33 Å, 1 Tl at 3.24 to 3.26 Å (Co–Br–Tl 115 to 121°) and 1 Cs at 3.69 to 3.73 Å", "Br3": "1 Co at 2.32 Å and 3 Cs (1 at 3.96, 1 at 4.03 and 1 at 4.07 Å)"}, "lowest_mixture_of_other_formulas": [{"formula": "CoBr2", "space_group": "P-3m1", "share_of_atoms": 0.5, "formation_energy_eV_per_atom": -0.679, "structure_is_from": "the Materials Project"}, {"formula": "Cs3Tl2Br9", "space_group": "R-3c", "share_of_atoms": 0.389, "formation_energy_eV_per_atom": -1.289, "structure_is_by_analogy": true}, {"formula": "TlBr3", "space_group": "C2/m", "share_of_atoms": 0.111, "formation_energy_eV_per_atom": -0.577, "structure_is_by_analogy": true}], "energy_above_that_mixture_meV_per_atom": 160}, "notes_on_the_results": {"notes": ["The crystal's relaxation began in space group R-3 with 12 atoms in the primitive cell, and didn't keep that symmetry.", "Through its 6 Br, Tl shares corners with 6 Co. Through its 4 Br, Co shares corners with 3 Tl. That count leaves out Cs.", "Occupations of the d shells' natural orbitals, out of 1 for each spin, with U = 2.3 eV on Co: Co, majority 1.00 × 5 and minority 0.99, 0.44, 0.40, 0.20, 0.18.", "The electrons with a U may settle in several states, and this is the lowest that a search found in this cell. The orbitals with a U have less symmetry than the starting structure, and the atoms were free to follow."]}, "run_times": {"relaxation_and_ground_state": ["The learned potential PET-OMat, first guess at the structure, which DFT may not use (12 atoms): 9 s on 4 vCPUs (AMD EPYC).", "Our DFT code, r²SCAN+U+rVV10 single point (12 atoms, 25 k-points, spin-polarised): 2.5 min on 4 vCPUs (Intel Xeon).", "Our DFT code, r²SCAN+U+rVV10 search for the lowest filling of the orbitals, 3 runs (spin-polarised, light settings): from 2.6 min (24 atoms, 4 k-points) to 24 min (12 atoms, 8 k-points) on 4 vCPUs (Intel Xeon), summing to 46 min.", "Our DFT code, r²SCAN+U+rVV10 single point, 3 runs (12 atoms, 25 k-points, spin-polarised): 44 to 72 s each on 4 vCPUs (Intel Xeon), summing to 3.1 min.", "Our DFT code, r²SCAN+U+rVV10 single point, 29 runs: from 8 s (24 atoms, 8 k-points, spin-polarised, light settings) to 52 s (24 atoms, 32 k-points, spin-polarised, light settings) on 16 vCPUs, summing to 13 min.", "Our DFT code, r²SCAN+U+rVV10 relaxation, 6 runs (spin-polarised): from 29 s (12 atoms, 60 k-points, 2 steps) to 2.6 min (24 atoms, 54 k-points, 4 steps) on 16 vCPUs (Intel Xeon), summing to 8.2 min.", "Our DFT code, r²SCAN+U+rVV10 single point with band energies, 4 runs (24 atoms, spin-polarised): from 35 s (12 k-points, bands at 14 k-points) to 3.5 min (54 k-points, bands at 84 k-points) on 16 vCPUs (Intel Xeon), summing to 8.3 min.", "Our DFT code, r²SCAN+U+rVV10+SOC single point with band energies (24 atoms, 12 k-points, bands at 14 k-points): 92 s on 16 vCPUs (Intel Xeon).", "Together these used 12 vCPU-hours."]}}